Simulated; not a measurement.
{"formula": "Y2MnAgC", "space_group": "P4/mmm", "property": "magnetocrystalline anisotropy and orbital moments", "method": {"name": "r²SCAN with spin–orbit coupling, in the projected form, by second variation, summed by tetrahedra", "program": "dft", "known_error": "On 20 ferromagnetic metals in our tests, given their measured structures and orders, it had the measured easy direction for 16 and the anisotropy constant within a factor of two for 10, but another order can reverse its sign. r²SCAN has no unique form for spins that can tilt. On 60 random magnets with small cells, in the DFT code but with smearing, older PAW data and coarser k-meshes, the spin–orbit part in its multicollinear form, which we trust less, differed from the projected form's by a median of 21%, and had the other sign for 6. In the projected form, second variation came within 10% of self-consistent runs for 56 of the 58 of those that had both."}, "notes": ["In the calculated order, spins are opposed in all of the Mn–Mn pairs at 3.93 Å and in none at 4.97 Å. The real crystal's pattern can be another.", "The anisotropy is for 0 K, and includes the dipolar energy. We haven't tested the orbital moments against measurements.", "The remaining notes are on the crystal's structure and ground state.", "r²SCAN can give a metal moments that are too large, or that the real one lacks, and can choose the wrong order."], "values": {"anisotropy_constant_MJ_per_m3": -0.34, "anisotropy_energy_meV_per_magnetic_atom": -0.21, "easy_plane_at_right_angles_to": "c", "direction_is_clear_of_the_k_point_error": true, "orbital_moments_μB": {"spins along c": {"Mn": 0.003, "Ag": -0.008}, "spins along a": {"Mn": 0.002, "Ag": -0.003}}}, "structure": {"cell": {"a": 4.971, "c": 3.927}, "sites": [["Y", "2e", 0, 0.5, 0.5], ["Mn", "1a", 0, 0, 0], ["Ag", "1c", 0.5, 0.5, 0], ["C", "1b", 0, 0, 0.5]], "relaxed_in": "r²SCAN", "starting_structure": "a calculated one from the Alexandria database"}, "ground_state": {"method": "r²SCAN", "program": "dft", "energy_above_hull_meV_per_atom": 0, "magnetic_order": "antiferromagnetic"}, "notes_on_the_results": {"notes": ["Spin–orbit coupling is added to the collinear state by second variation. In r²SCAN the spin moments within atomic spheres are Mn ±3.01, Ag ±0.04 μB.", "The spins lie in the plane at right angles to c. Along c they cost 0.208 meV per magnetic atom more, so K = −0.344 MJ/m³, to within about 0.021 from the k-points and how they are summed.", "In meV per magnetic atom, the energy along a less that along c is made of −0.195 from spin–orbit coupling in second variation with smearing, +0.019 from removing the smearing and −0.032 from the dipolar fields between the atoms (without a sample's shape). Half the change in each element's spin–orbit energy is Y +0.103, Mn −0.179, Ag −0.120, C +0.003. That splits what two elements cause together equally between them, and would add up to the first part if second order were exact.", "Orbital moments are means over a site's atoms, projected on orthogonalised (Löwdin) atomic orbitals, in second variation, and positive where parallel to the atom's spin.", "The dipolar part is summed over the spin density of the run without spin–orbit coupling. It leaves out each atom's field on itself, taking an atom to be all the points that lie nearest to it. With touching spheres as the atoms, it would be −0.063 meV per magnetic atom, in place of −0.032.", "In its projected form, r²SCAN sees the spin density only along the direction that is being tested, so a tilt of the spins away from that direction has no exchange field.", "The finest k-mesh has 1,728 points. The directions' energies are summed on it by tetrahedra, which have no smearing but converge more slowly with the k-mesh. The density, the spin and orbital moments and the elements' shares have a Gaussian smearing of 0.1 eV. The PAW data and the cutoff, of 528 eV, are the defaults of the DFT code."]}, "run_times": {"this_property": ["r²SCAN single point (10 atoms, 216 k-points, spin-polarised): 29 s on 4 vCPUs (Intel Xeon).", "NumPy and SciPy, dipolar sum over the spin density: 8 s on 4 vCPUs (Intel Xeon).", "r²SCAN single point with force-theorem magnetic anisotropy, continued from the converged state (10 atoms, 216 k-points, 1,728-point k-mesh for the non-self-consistent bands, spin-polarised): 4.5 min on 4 vCPUs (Intel Xeon).", "Together these used 21 vCPU-minutes."]}}